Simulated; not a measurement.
{"formula": "CaZn7O8", "space_group": "P3m1", "property": "lattice thermal conductivity", "of": {"temperature_K": 300}, "method": {"name": "the phonons' Boltzmann equation with three-phonon, four-phonon and isotope scattering, and wave-like tunnelling between branches, on forces from r²SCAN", "program": "The DFT code, phono3py 4.13 and FourPhonon 1.3, with our own scripts for the force constants", "known_error": "In our test of r²SCAN near 300 K on 44 crystals that are bonded in three dimensions, it lay typically 13% above single crystals' measured values and 50% above polycrystals', and one in ten was off by a factor of 2."}, "notes": ["The crystal is taken as perfectly ordered, and any mixing of its elements on one kind of site, as in a solid solution, would usually lower the conductivity, and greatly if their masses differ widely.", "The conductivity is a mean over directions, for the perfect lattice as it is at 0 K, whether or not that survives to this temperature.", "The force constants were fitted to the forces in 86 randomly displaced supercells, with Born charges found by perturbation theory with r²SCAN.", "The strongest bonds set the cubic forces' share, which says little of a loosely held atom.", "The carriers' medians are weighted by the heat that each mode carries, and that of the free path needn't be the product of the other two. These medians follow whichever modes still carry the heat, so more scattering can raise them.", "Branches are counted from the lowest at each wavevector.", "The phonons' mesh has 441 wavevectors, and a listed mode's share of the heat is that of all its equivalent wavevectors together. The modes nearest Γ also stand for the longer waves that the mesh misses, so their shares, and those of the lowest frequencies, depend on the mesh.", "Tunnelling between branches is in the conductivity, and is left out of the shares of the heat and of the medians.", "The grains' walls are taken to scatter every phonon. The values by axis within one grain have the bulk crystal's tunnelling.", "This cell is nearly made up of copies of a smaller one, whose branches it folds together, so tunnelling's share isn't settled. In our test, on structures that a learned potential relaxed and with its forces, practically pure MgO, Si and AlN in cells of 16 to 64 atoms got 11 to 25% less conductivity than in their own cells, and up to 22% of it counted as tunnelling, against under 1%.", "An element's sites are numbered in the order in which the structure lists them.", "Wavevectors q are in the reciprocal axes of the conventional cell.", "The remaining notes are on the crystal's structure and ground state.", "The gap of an oxide of Zn, Cd, In or tetravalent Sn in r²SCAN is often half the real one."], "structure": {"cell": {"a": 6.603, "c": 5.249}, "sites": [["Ca", "1a", 0, 0, 0], ["Zn", "1b", "1/3", "2/3", 0.4979], ["Zn", "3d", 0.5001, 0.4999, 0.9969], ["Zn", "3d", 0.8285, 0.1715, 0.5015], ["O", "1a", 0, 0, 0.4311], ["O", "1b", "1/3", "2/3", 0.88], ["O", "3d", 0.4987, 0.5013, 0.3769], ["O", "3d", 0.8196, 0.1804, 0.8735]], "relaxed_in": "r²SCAN", "starting_structure": "a calculated one, made by putting other elements into a structure from the Materials Project or the Crystallography Open Database and relaxing it with the learned potential PET-OMat"}, "values": {"conductivity_W_per_m_K": 13, "conductivity_by_axis_W_per_m_K": {"a": 12, "b": 12, "c": 13}, "isotopically_pure_conductivity_W_per_m_K": 13, "conductivity_in_100_nm_grains_W_per_m_K": 7.9, "conductivity_by_axis_within_one_100_nm_grain_W_per_m_K": {"a": 7.5, "b": 7.5, "c": 8.8}, "frequency_below_which_heat_is_carried_in_100_nm_grains_cm-1": {"50%": 96, "90%": 175}, "percent_of_heat_by_the_lowest_three_branches_in_100_nm_grains": 43, "lattice_thermal_diffusivity_mm2_per_s": 4.7, "isochoric_heat_capacity_MJ_per_m3_K": 2.7, "heat_carriers": {"median_free_path_nm": 36, "median_speed_km_per_s": 2.5, "median_lifetime_ps": 16, "percent_of_heat_capacity_that_carries_half_the_heat": 1.8}, "frequency_below_which_heat_is_carried_cm-1": {"50%": 64, "90%": 154}, "percent_of_heat_by_frequency_cm-1": {"0 to 40": 18, "40 to 60": 24, "60 to 80": 14, "80 to 100": 11, "100 to 120": 10, "120 to 140": 9, "140 to 160": 5, "160 to 180": 3, "180 to 200": 2, "over 200": 4}, "percent_of_heat_by_branch": {"1": 15, "2": 21, "3": 25, "4": 4, "5": 3, "6": 2, "7 to 48": 29}, "modes_that_carry_the_most_heat": [{"branch": 3, "at": "q = (1/7, 0, 0)", "equivalent_wavevectors": 6, "frequency_cm-1": 49, "speed_km_per_s": 5.8, "lifetime_ps": 62, "percent_of_heat": 9.0}, {"branch": 3, "at": "q = (1/7, 0, 1/9)", "equivalent_wavevectors": 6, "frequency_cm-1": 64, "speed_km_per_s": 5.8, "lifetime_ps": 33, "percent_of_heat": 4.0}, {"branch": 3, "at": "q = (0, 0, 1/9)", "equivalent_wavevectors": 2, "frequency_cm-1": 45, "speed_km_per_s": 6.3, "lifetime_ps": 76, "percent_of_heat": 3.9}, {"branch": 2, "at": "q = (1/7, 0, 0)", "equivalent_wavevectors": 6, "frequency_cm-1": 24, "speed_km_per_s": 2.8, "lifetime_ps": 110, "percent_of_heat": 3.6}, {"branch": 3, "at": "q = (0, 1/7, 1/9)", "equivalent_wavevectors": 6, "frequency_cm-1": 63, "speed_km_per_s": 5.6, "lifetime_ps": 27, "percent_of_heat": 3.0}, {"branch": 1, "at": "q = (1/7, 0, 0)", "equivalent_wavevectors": 6, "frequency_cm-1": 21, "speed_km_per_s": 2.4, "lifetime_ps": 110, "percent_of_heat": 2.9}, {"branch": 2, "at": "q = (0, 1/7, 1/9)", "equivalent_wavevectors": 6, "frequency_cm-1": 29, "speed_km_per_s": 3.4, "lifetime_ps": 47, "percent_of_heat": 1.9}, {"branch": 2, "at": "q = (1/7, 0, 1/9)", "equivalent_wavevectors": 6, "frequency_cm-1": 29, "speed_km_per_s": 3.4, "lifetime_ps": 36, "percent_of_heat": 1.5}], "heat_capacity_weighted_anharmonic_linewidth_percent_of_frequency": 1.6, "cubic_forces_at_classical_thermal_displacements_percent_of_harmonic": 22, "four_phonon_percent_of_heat_carrying_phonons_scattering": 10, "tunnelling_percent_of_conductivity": null}, "ground_state": {"method": "r²SCAN", "program": "dft", "energy_above_hull_meV_per_atom": 39, "magnetic_order": "none"}, "notes_on_the_results": {"notes": ["The conductivity would be 12% higher without four-phonon scattering, and 1% lower in the relaxation-time approximation.", "Our own correction for the longest sound waves, which phono3py's mesh samples poorly, gives 13% of the conductivity.", "Tunnelling isn't calculated again for the mean values without four-phonon scattering, with one isotope of each element and in grains, but is held at 0.44 W/(m K).", "By the fitted force constants, the lowest optical mode at Γ is 84 cm⁻¹, moving the atoms mostly perpendicular to c, with 73% of its kinetic energy on Zn (33% on Zn2 and 30% on Zn3), 16% on O and 11% on Ca; and the lowest mode of the waves that double the cell, at L, is 44 cm⁻¹, with 41% of its kinetic energy on Ca, 35% on Zn (24% on Zn3 and 11% on Zn2) and 23% on O (16% on O1).", "A separate calculation of its harmonic spectrum, by frozen waves, found no imaginary mode at its own wavevectors."]}, "run_times": {"this_property": ["Drawing of randomly displaced supercells: 2 s on 4 vCPUs (Intel Xeon).", "r²SCAN single point, 88 runs: from 7 s (48 atoms, 12 k-points) to 45 s (80 atoms, 12 k-points) on 16 vCPUs, summing to 23 min.", "r²SCAN single point, 2 runs (48 atoms, 2×2×2 k-mesh): 22 to 23 s each on 4 vCPUs (AMD EPYC).", "r²SCAN DFPT permittivity and Born charges with their ground state (16 atoms, 80 k-points, further k-points of its own for the field's response): 54 s on 16 vCPUs (AMD EPYC).", "phono3py and FourPhonon, phonon Boltzmann transport with three-phonon scattering and randomly sampled four-phonon processes, after a fit of force constants to given forces (16 atoms, 441 three-phonon q-points): 3.1 min on 16 vCPUs (Intel Xeon).", "Together these used 7.3 vCPU-hours."]}}